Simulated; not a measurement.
{"formula": "InSbS3", "space_group": "Pnma", "property": "Seebeck coefficient against doping and temperature", "of": {"carriers": "holes"}, "method": {"name": "Boltzmann equation at a constant relaxation time, on r²SCAN's bands with spin–orbit coupling and without rVV10", "program": "The DFT code and BoltzTraP2 26.3.1", "known_error": "In our only tests with gaps over 1 eV in r²SCAN, on three oxides and TiCoSb, whose gaps reach 2.2 eV, it fell short of all 14 measured coefficients, typically by a third. Our checks add no k-points between the lines that a note describes, so a value can occasionally be off by several times what they show, above all where many bands cross near an edge, as in a supercell."}, "notes": ["Each mass is that of one parabolic band with as many holes and the same conductivity or Seebeck coefficient.", "The values without an axis are for grains of all orientations side by side.", "While one sign of carrier conducts, the coefficient depends on how the relaxation time changes with energy, and not on its length. The second set of values has scattering in proportion to the density of states, which in doped crystals missed measurements by more, nearly always falling short, and sometimes had the wrong sign.", "Doping only moves the Fermi level in the static crystal's bands, which is crude at 10²¹ per cm³. Phonon drag and polarons are left out, and whether the crystal can be so doped or so heated isn't calculated.", "The remaining notes are on the crystal's structure and ground state.", "The gap in r²SCAN+rVV10 is typically 20 to 30% too narrow, by our tests."], "caution": "Some of these results are doubtful; see the notes after them.", "structure": {"cell": {"a": 9.325, "b": 3.824, "c": 13.277}, "sites": [["In", "4c", 0.1526, 0.25, 0.0438], ["Sb", "4c", 0.0268, 0.25, 0.6505], ["S", "4c", 0.001, 0.25, 0.8833], ["S", "4c", 0.1587, 0.25, 0.484], ["S", "4c", 0.3094, 0.25, 0.2082]], "relaxed_in": "r²SCAN+rVV10", "starting_structure": "a calculated one from the Materials Project"}, "values": {"net_doping_per_cm3": [1e+18, 1e+19, 1e+20, 1e+21], "seebeck_coefficient_microvolt_per_K": {"300 K": [689, 491, 296, 118], "600 K": [760, 562, 364, 170], "900 K": [799, 602, 403, 208]}, "seebeck_coefficient_with_scattering_by_density_of_states_microvolt_per_K": {"300 K": [632, 434, 243, 102], "600 K": [733, 535, 338, 153], "900 K": [766, 577, 379, 185]}, "seebeck_coefficient_by_axis_microvolt_per_K": {"a": {"300 K": [663, 465, 271, 110], "600 K": [771, 573, 376, 195], "900 K": [828, 630, 432, 241]}, "b": {"300 K": [677, 479, 285, 110], "600 K": [752, 553, 356, 162], "900 K": [794, 596, 398, 204]}, "c": {"300 K": [716, 518, 321, 129], "600 K": [768, 570, 371, 171], "900 K": [797, 599, 400, 201]}}, "conductivity_over_relaxation_time_1e18_per_ohm_m_s": {"300 K": [0.019, 0.19, 1.9, 16], "600 K": [0.015, 0.15, 1.5, 13], "900 K": [0.012, 0.12, 1.2, 11]}, "conductivity_over_relaxation_time_by_axis_1e18_per_ohm_m_s": {"a": {"300 K": [0.0072, 0.072, 0.68, 4.8], "600 K": [0.0051, 0.051, 0.5, 4.6], "900 K": [0.0047, 0.047, 0.47, 4.5]}, "b": {"300 K": [0.031, 0.3, 2.9, 23], "600 K": [0.021, 0.21, 2.1, 19], "900 K": [0.017, 0.17, 1.7, 16]}, "c": {"300 K": [0.02, 0.2, 2.0, 20], "600 K": [0.018, 0.18, 1.8, 16], "900 K": [0.015, 0.15, 1.5, 14]}}, "undoped_seebeck_coefficient_microvolt_per_K": {"900 K": -583}, "undoped_seebeck_coefficient_with_scattering_by_density_of_states_microvolt_per_K": {"900 K": -920}, "undoped_seebeck_coefficient_by_axis_microvolt_per_K": {"a": {"900 K": -522}, "b": {"900 K": -720}, "c": {"900 K": -157}}, "undoped_conductivity_over_relaxation_time_1e18_per_ohm_m_s": {"900 K": 0.00056}, "undoped_conductivity_over_relaxation_time_by_axis_1e18_per_ohm_m_s": {"a": {"900 K": 0.00019}, "b": {"900 K": 0.0011}, "c": {"900 K": 0.00034}}, "undoped_carriers_of_each_sign_per_cm3": {"900 K": 8600000000000000.0}, "fermi_level_below_the_valence_band_top_eV": {"300 K": [-0.14, -0.08, -0.02, 0.06], "600 K": [-0.35, -0.23, -0.11, 0.03], "900 K": [-0.57, -0.39, -0.21, -0.01]}, "conductivity_mass_in_electron_masses": {"300 K": [1.5, 1.5, 1.5, 1.8], "600 K": [1.9, 1.9, 1.9, 2.1], "900 K": [2.3, 2.3, 2.3, 2.5]}, "seebeck_mass_in_electron_masses": {"300 K": [4.6, 4.6, 4.6, 4.4], "600 K": [4.0, 4.0, 3.9, 3.7], "900 K": [3.6, 3.6, 3.6, 3.4]}, "highest_power_factor_over_relaxation_time_1e10_W_per_m_K2_s": {"300 K": 24, "600 K": 38, "900 K": 49}, "doping_at_that_power_factor_per_cm3": {"300 K": 5e+20, "600 K": 9e+20, "900 K": 1e+21}, "seebeck_coefficient_at_that_power_factor_microvolt_per_K": {"300 K": 166, "600 K": 182, "900 K": 208}, "gap_of_these_bands_eV": 1.66}, "ground_state": {"method": "r²SCAN+rVV10", "program": "dft", "energy_above_hull_meV_per_atom": 0, "magnetic_order": "none"}, "notes_on_the_results": {"notes": ["The bands have a gap of 1.66 eV, against a gap of 1.69 eV without spin–orbit coupling.", "The sums count the calculated bands' states within 1.2 eV of the band edges, with BoltzTraP2's limit on the Fermi function's argument (fd._FD_XMAX) set to 60. For the second set, our script finds the mean squared velocity at each energy in bins of 0.005 meV, on up to eight randomly shifted k-meshes.", "BoltzTraP2 interpolated the bands from 1,026 k-points that symmetry leaves distinct, and misses further points near the edges by about 1 meV. The crystal's lattice planes lie up to 13.3 Å apart, so each k-point near a band edge was put on a line of 16 across the zone, at right angles to those planes. As a check, the sums were repeated with lines of half as many, and with a Fourier series that is smoother from one line to the next, each time with other random shifts. That changes the given tables of Seebeck coefficients and conductivities by 5% or less, with a coefficient's size taken as at least 86 μV/K and at most 500.", "The undoped values hang on the gap, and the coefficient above all on the assumption that electrons and holes have the same relaxation time. At 900 K they hold only for a perfect crystal, since a real one's defects can outnumber so few carriers. At 300 and 600 K so few carriers cross the gap that they aren't given.", "The highest power factor is sought among the dopings of 10¹⁷ to 10²¹ per cm³ that give the coefficient the carriers' own sign, and leave the Fermi level within 0.5 eV of the gap. At 900 K it is still rising at one of those limits.", "The remaining notes are on the crystal's structure and ground state.", "Learned potentials relaxed some other structures of this formula and put them higher, and DFT didn't calculate them, so one may still be lower."]}, "run_times": {"this_property": ["r²SCAN single point, 2 runs (20 atoms): 11 s (20 k-points) and 27 s (84 k-points) on 4 vCPUs (AMD EPYC).", "r²SCAN single point with band energies, 2 runs (20 atoms, 20 k-points): 8 s (bands at 24 k-points) and 14 s (bands at 67 k-points) on 16 vCPUs (AMD EPYC).", "r²SCAN+SOC single point with band energies, 8 runs (20 atoms, 20 k-points): from 24 s (bands at 24 k-points) to 4.1 min (bands at 180 k-points) on 16 vCPUs, summing to 18 min.", "BoltzTraP2, band interpolation and Boltzmann transport, 3 runs (20 atoms, 21 bands): from 18 s (530 irreducible k-points) to 31 s (1,026 irreducible k-points) on 4 vCPUs (AMD EPYC), summing to 80 s.", "Together these used 5.0 vCPU-hours."]}}